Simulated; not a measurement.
{"formula": "Li2PaCl6", "space_group": "P4_2/mnm", "property": "Bader charges", "method": {"name": "r²SCAN, with Bader's analysis of the density", "program": "our DFT code", "known_error": "In our tests on over 100 crystals, our DFT code's and VASP's mean charges of an element differed by 0.01 e in the median, and by about 0.3 e at most, in perchlorates, where our DFT code's match a calculation with all the electrons."}, "notes": ["A Bader charge is not an oxidation state: in a salt it's usually smaller, and in an alloy it also counts how the atoms share the space.", "Our own script averages the atoms' charges, and gives any maximum of the density on a bond between two like atoms of a non-metal or metalloid to those atoms.", "The values leave out spin–orbit coupling.", "The remaining notes are on the crystal's structure and ground state.", "Few compounds of Pa have been made, so a missing competing phase is likelier than usual.", "A partly filled 5f shell has several states in r²SCAN, and a calculation can end in one that is up to 0.1 eV per atom above the lowest, with another gap and another ranking of the magnetic orders.", "r²SCAN puts the filled 5f levels of protactinium too high and the empty ones too low, so the real gap may be much wider than r²SCAN's, as it was by 1.5 to 2 eV in our tests of three dioxides.", "With spin–orbit coupling a gap in r²SCAN is usually too narrow, so it needn't be nearer the real one than the gap without.", "r²SCAN can choose the wrong magnetic order, or give one to a crystal that really has none."], "caution": "The crystal's structure or ground state is in some doubt; see the notes after the results.", "values": {"mean_charges_e": {"Li": 0.92, "Pa": 2.52, "Cl": -0.73}, "mean_basin_volumes_Å3": {"Li": 3.8, "Pa": 19.7, "Cl": 32.7}}, "structure": {"cell": {"a": 6.207, "c": 11.594}, "sites": [["Li", "4e", 0, 0, 0.3344], ["Pa", "2a", 0, 0, 0], ["Cl", "4f", 0.3041, 0.3041, 0], ["Cl", "8j", 0.2982, 0.2982, 0.3297]], "relaxed_in": "r²SCAN", "starting_structure": "a calculated one from the Open Quantum Materials Database"}, "ground_state": {"method": "r²SCAN", "program": "our DFT code", "energy_above_hull_meV_per_atom": 0, "magnetic_order": "ferromagnetic", "kind_of_order_is_decided_in_this_method": false}, "notes_on_the_results": {"notes": ["The remaining notes are on the crystal's structure and ground state.", "The ground state's moments on protactinium are the spins alone, without the orbital moments that spin–orbit coupling brings. The real moments on protactinium, and their order, may be quite different, or they may vanish.", "The magnetic order is undecided, since the lowest states are too close to rank with confidence."]}, "run_times": {"this_property": ["Our DFT code, r²SCAN single point with Bader charges (18 atoms, 128 k-points, spin-polarised): 39 s on 16 vCPUs (Intel Xeon)."]}}